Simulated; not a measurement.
{"material": "I4/mmm In(001) on R-3 BaSnF₆(10-10)", "family": "metals on semiconductors and insulators", "design": {"substrate": "BaSnF6", "film": "In", "fit": 1}, "method": "One abrupt interface between two stoichiometric slabs in vacuum, at 0 K, with the film strained to the substrate. Indices are on the axes of each space group's standard setting. Each crystal was relaxed beforehand in r²SCAN+rVV10 in VASP. The learned potential PET-MAD ranked its faces and endings, and with D3 chose the arrangement, and but for magnetic metals and some other magnets set the film's thinning and inner displacements and each slab's far face, which DFT holds as they are. r²SCAN+rVV10 in our DFT code (PAW, 480 eV, dipole correction) relaxed up to 6 Å on each side of the interface, and the same atoms of each slab alone, for up to three pairs of endings. The values are those of the pair with the highest work of separation less the cost of its two cuts, which is the potential's less what the bare slabs gain in DFT. Band edges are those of the unstrained bulk crystals in HSE06, plus any spin–orbit shift from r²SCAN in VASP, lined up by the atoms' potentials in each slab's middle, and followed to the interface along any field there.", "check_against_measurements": {"summary": "The barriers were compared with published measurements on 249 pairs, whatever face was measured and with a pair's two barriers related by its measured gap, and were 0.45 eV off for electrons and 0.53 for holes (root mean square), with the largest misses on wide gaps. Their differences between two substrates under one metal beat predicting none, though for electrons only narrowly without the gaps of over 5 eV, but those between two metals on one substrate didn't: they were 0.44 eV off against 0.38, though 70% of those measured at 0.2 eV or more had the right sign. The works were compared with those of 62 pairs, mostly from liquid drops on ceramics or glass and then raised by 28% (the median by which the solid metals' calculated surface energies exceed their liquids' measured surface tensions), and were 0.76 J/m² too high on average, most of all on nitrides, SiC and diamond, and their differences were worse than predicting none (1.04 against 0.54 J/m²). The dipole is unchecked. Where two metals' barriers were calculated to differ by 0.65 eV or more, the measured difference was typically a third of that, so a ranking of metals is the calculation's, and may not hold in real contacts. The 25 electron barriers that were calculated at 0.6 eV or less, with 1.5 eV or more for holes, were 0.5 eV too low on average. About a fifth of the library was added after this comparison: most of its magnets, ordered alloys and semimetals, every crystal of over 24 atoms, and those with Pr, Nd or a noble gas. Eleven electron barriers with those metals, seven of them Cr's, were then 0.77 eV off, or 0.43 without Cr on BN, which was 2.2 eV too low. Three more were stopped unfinished.", "properties": {"electron barrier": {"bar": "missed, with an error in a change of substrate of 0.63 eV, against a bar of 0.40 and 1.31 for predicting no change", "least_change_taken_as_resolved": "0.65 eV"}, "hole barrier": {"bar": "missed, with an error in a change of substrate of 0.80 eV, against a bar of 0.40 and 1.71 for predicting no change", "least_change_taken_as_resolved": "0.8 eV"}}, "failed": {"a barrier's change between two metals on one substrate": "an error of 0.44 eV, against a bar of 0.40 and 0.38 for predicting no change", "work of separation": "an error in a change of 1.04 J/m², against a bar of 0.45 and 0.54 for predicting no change"}}, "warnings": ["Nothing tests how far the two crystals would react in time, or whether this interface could be grown. Other faces, endings or oxygen contents can give very different values."], "caution": "Some of these results are doubtful; see the notes after them.", "substrate": {"formula": "BaSnF6", "space_group": "R-3", "face": "(10-10)", "cells_in_the_ending": 1, "outer_planes_before_relaxing": "F, F at 0.4 Å, F at 1.1 Å, BaSn at 1.5 Å (the cut goes through a plane of F₂, and leaves it partly filled, with F)", "on_the_relaxed_bare_face": "each element's outermost atom lies at a depth of 0.0 Å for F, 1.4 Å for Sn and 1.6 Å for Ba", "hse06_gap_eV": 7.75, "r2scan_rvv10_gap_without_spin_orbit_coupling_eV": 6.27, "spin_orbit_coupling_included": true, "bare_ionisation_energy_eV": 11.16, "bare_electron_affinity_eV": 3.41}, "film": {"formula": "In", "space_group": "I4/mmm", "face": "(001)", "cells_in_the_ending": 1, "outer_planes_before_relaxing": "In, In at 2.4 Å", "note": "The lattice lengths are the unstrained crystal's, and the bare levels the strained film's.", "bare_work_function_eV": 3.95}, "fit": "5 cells of In(001) on 1 of BaSnF₆(10-10), with [2-10] along [0001], in 53.6 Å² and 97 atoms; the film is strained by −1.0% and −1.0% in the plane and +2.5% along its normal", "values": {"electron_barrier_eV": 0.52, "hole_barrier_eV": 7.23, "work_of_separation_J_per_m2": 0.25, "shortest_distance_across_A": 2.89, "interface_dipole_eV": 0.02}, "standard_errors": {}, "definitions": {"electron_barrier_eV": "The substrate's conduction edge less the Fermi level.", "hole_barrier_eV": "The Fermi level less the substrate's valence edge.", "work_of_separation_J_per_m2": "The energy to part the interface into two relaxed slabs, with the film still strained.", "shortest_distance_across_A": "The shortest distance between an atom of the substrate and one of the film.", "interface_dipole_eV": "How far joining raises the film's levels against the substrate's, from where a common vacuum level puts them."}, "search": ["the learned potential PET-MAD, with D3's dispersion, relaxed 32 placings, and has a work of separation of 0.40 J/m² for this one", "BaSnF₆ ends, before relaxing and in one cell of its face, in F, F at 0.4 Å, F at 1.1 Å, BaSn at 1.5 Å (the cut goes through a plane of F₂, and leaves it partly filled, with F)"], "other_endings": [], "bonding": "shortest distance across 2.89 Å (In–F, the film's atom first); contacts within 1.17 times their covalent radii and 0.7 Å of both atoms' shortest: none", "structure": {"cell_A": [[7.318, 0.0, 0.0], [0.0, 7.32, 0.0], [0.0, 0.0, 44.8]], "symbols": "F F F Ba Sn F F F F F F Ba Sn F F F F F F Ba Sn F F F F F F Ba Sn F F F F F F Ba Sn F F F F F F Ba Sn F F F F F F Ba Sn F F F F F F Ba Sn F F F F F F Ba Sn F F F In In In In In In In In In In In In In In In In In In In In In In In In In", "substrate_atoms": 72, "positions_from_the_learned_potential_A": [[4.75, 7.03, 6.58], [0.14, 1.07, 6.93], [0.07, 5.91, 7.65], [2.41, 7.28, 8.16], [6.12, 0.06, 7.95], [4.87, 1.55, 8.43], [7.18, 3.29, 8.76], [2.46, 4.73, 8.98], [4.92, 6.19, 9.06], [7.25, 0.45, 9.56], [2.41, 2.18, 9.63], [4.91, 3.66, 10.2], [1.2, 3.68, 10.12], [0.05, 5.21, 10.61], [2.44, 6.92, 10.83], [4.85, 1.09, 11.21], [0.04, 2.61, 11.33], [2.48, 4.05, 11.58], [4.88, 5.83, 11.91], [7.3, 0.03, 12.28], [3.65, 0.0, 12.33], [2.43, 1.5, 12.71], [4.87, 3.24, 12.94], [0.01, 4.75, 13.33], [2.43, 6.23, 13.43], [4.89, 0.42, 13.82], [0.01, 2.16, 14.05], [2.44, 3.66, 14.44], [6.1, 3.66, 14.44], [4.87, 5.16, 14.82], [7.31, 6.9, 15.05], [2.45, 1.09, 15.44], [4.87, 2.57, 15.54], [0.01, 4.08, 15.93], [2.45, 5.82, 16.16], [4.88, 0.0, 16.55], [1.22, 0.0, 16.55], [7.31, 1.5, 16.94], [2.43, 3.24, 17.17], [4.89, 4.75, 17.56], [7.31, 6.23, 17.66], [2.45, 0.42, 18.04], [4.89, 2.16, 18.27], [7.32, 3.66, 18.66], [3.66, 3.66, 18.66], [2.43, 5.16, 19.05], [4.87, 6.9, 19.28], [0.01, 1.09, 19.67], [2.43, 2.57, 19.77], [4.89, 4.08, 20.16], [0.01, 5.81, 20.46], [2.44, 7.32, 20.69], [6.1, 0.0, 20.75], [4.88, 1.49, 21.22], [7.3, 3.26, 21.57], [2.44, 4.73, 21.83], [4.92, 6.26, 21.95], [7.31, 0.43, 22.27], [2.42, 2.08, 22.56], [4.88, 3.69, 22.8], [1.29, 3.63, 23.0], [0.08, 5.12, 23.52], [2.48, 6.87, 23.61], [4.86, 1.17, 24.12], [0.06, 2.59, 24.19], [2.63, 4.0, 24.39], [4.97, 5.81, 24.76], [0.03, 0.06, 24.83], [3.66, 7.26, 25.13], [2.36, 1.32, 25.66], [2.47, 6.09, 26.24], [4.92, 0.37, 26.63], [5.71, 6.16, 38.22], [4.98, 3.96, 35.83], [5.71, 6.16, 33.45], [4.96, 3.95, 31.17], [5.76, 5.87, 28.71], [7.18, 3.23, 38.22], [6.44, 1.03, 35.83], [7.18, 3.23, 33.45], [6.34, 0.95, 31.06], [7.3, 3.16, 28.66], [2.79, 4.69, 38.22], [2.05, 2.49, 35.83], [2.79, 4.7, 33.45], [2.03, 2.44, 31.11], [2.76, 4.71, 28.33], [4.25, 1.77, 38.22], [3.52, 6.88, 35.83], [4.25, 1.77, 33.45], [3.5, 6.85, 30.83], [4.26, 1.97, 28.67], [1.32, 0.3, 38.22], [0.59, 5.42, 35.83], [1.32, 0.3, 33.45], [0.66, 5.36, 31.09], [1.16, 0.29, 28.77]], "relaxed_positions_A": [[4.75, 7.03, 6.58], [0.14, 1.07, 6.93], [0.07, 5.91, 7.65], [2.41, 7.28, 8.16], [6.12, 0.06, 7.95], [4.87, 1.55, 8.43], [7.18, 3.29, 8.76], [2.46, 4.73, 8.98], [4.92, 6.19, 9.06], [7.25, 0.45, 9.56], [2.41, 2.18, 9.63], [4.91, 3.66, 10.2], [1.2, 3.68, 10.12], [0.05, 5.21, 10.61], [2.44, 6.92, 10.83], [4.85, 1.09, 11.21], [0.04, 2.61, 11.33], [2.48, 4.05, 11.58], [4.88, 5.83, 11.91], [7.3, 0.03, 12.28], [3.65, 0.0, 12.33], [2.43, 1.5, 12.71], [4.87, 3.24, 12.94], [0.01, 4.75, 13.33], [2.43, 6.23, 13.43], [4.89, 0.42, 13.82], [0.01, 2.16, 14.05], [2.44, 3.66, 14.44], [6.1, 3.66, 14.44], [4.87, 5.16, 14.82], [7.31, 6.9, 15.05], [2.45, 1.09, 15.44], [4.87, 2.57, 15.54], [0.01, 4.08, 15.93], [2.45, 5.82, 16.16], [4.88, 0.0, 16.55], [1.22, 0.0, 16.55], [7.31, 1.5, 16.94], [2.43, 3.24, 17.17], [4.89, 4.75, 17.56], [7.31, 6.23, 17.66], [2.45, 0.42, 18.04], [4.89, 2.16, 18.27], [7.32, 3.66, 18.66], [3.66, 3.66, 18.66], [2.43, 5.16, 19.05], [4.87, 6.9, 19.28], [0.01, 1.09, 19.67], [2.43, 2.57, 19.77], [4.89, 4.08, 20.16], [-0.0, 5.82, 20.4], [2.44, 7.3, 20.78], [6.1, 0.01, 20.77], [4.88, 1.51, 21.14], [7.3, 3.28, 21.5], [2.41, 4.71, 21.75], [4.89, 6.24, 21.88], [7.3, 0.41, 22.28], [2.41, 2.11, 22.48], [4.88, 3.67, 22.87], [1.26, 3.64, 22.97], [0.06, 5.14, 23.47], [2.48, 6.86, 23.45], [4.85, 1.13, 23.89], [0.01, 2.59, 24.1], [2.61, 4.03, 24.32], [4.92, 5.8, 24.61], [0.04, 0.06, 24.96], [3.65, 7.29, 24.99], [2.39, 1.42, 25.36], [2.38, 6.22, 26.04], [4.99, 0.42, 26.38], [6.95, 6.72, 38.71], [6.22, 4.51, 36.31], [6.95, 6.72, 33.93], [4.8, 3.83, 31.24], [5.56, 5.92, 28.79], [8.41, 3.79, 38.71], [7.68, 1.59, 36.31], [8.41, 3.79, 33.93], [6.32, 0.88, 31.19], [7.1, 3.1, 28.51], [4.02, 5.25, 38.71], [3.29, 3.05, 36.31], [4.02, 5.25, 33.93], [1.89, 2.38, 31.21], [2.62, 4.6, 28.55], [5.48, 2.32, 38.71], [4.75, 7.44, 36.31], [5.48, 2.33, 33.93], [3.32, 6.73, 31.2], [4.15, 1.72, 28.82], [2.56, 0.86, 38.71], [1.83, 5.98, 36.31], [2.56, 0.86, 33.93], [0.39, 5.25, 31.19], [1.18, 0.23, 28.81]], "largest_force_eV_per_A": 0.044}, "notes_on_the_results": {"known_limit": "Against measurements of liquid metals on crystals with a gap, this method's works of separation did worse than predicting no change. They are those of ideal, clean faces, and can be many times the measured ones, above all on diamond, SiC and nitrides. ", "warnings": ["BaSnF₆'s bare levels, and so the dipole, are those of its partly filled plane, and may be far from a real surface's. So may the line-up, where the crystals hardly bond.", "The joined cell has rearranged, moving an atom of In in In by 1.6 Å, and another search could end elsewhere.", "The calculated cell of In differs in shape from its measured one by over 5%, so the fit and the strains may not be the real crystal's."]}, "run_times": ["structure search with the learned potential PET-MAD and D3 (97 atoms): 196 s on 16 vCPUs (Intel Xeon).", "r²SCAN+rVV10 potentials and edges of a bulk crystal in our DFT code (8 atoms): 6 s on 16 vCPUs (AMD EPYC).", "HSE06 band edges of a bulk crystal in our DFT code (8 atoms): 8 s on 16 vCPUs (AMD EPYC).", "r²SCAN+rVV10 relaxation of a slab in our DFT code, 3 runs (25 to 97 atoms): 24 to 221 s each on 16 vCPUs (AMD EPYC, Intel Xeon).", "r²SCAN+rVV10 single point of a slab in our DFT code, 3 runs (25 to 97 atoms): 16 to 120 s each on 16 vCPUs (AMD EPYC)."]}